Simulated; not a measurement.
{"material": "amorphous In₄₂Zn₃₅Ga₂₃ oxide", "nominal_atomic_percent": {"Ga": 9.89, "In": 18.06, "O": 56.99, "Zn": 15.05}, "how_its_cells_were_made": "The learned potential PET-MAD-S 1.6 cooled 6 melts of about 100 atoms (starting temperature 3200 to 3600 K) at 70 to 220 K/ps, with its pressure corrected to DFT's, to 45% of their starting temperature, and then to 300 K in a few ps. VASP, in r²SCAN+rVV10 without spin, then relaxed each glass's atoms and volume at 0 K. Springs kept the hot anions from pairing. So fast a quench leaves more disorder than a real glass has, and the composition may really crystallise or unmix.", "cell": "Number 2 of 6. One cell's values scatter about the glass's.", "atoms_in_the_cell": {"Ga": 10, "In": 18, "O": 57, "Zn": 15}, "structure": {"method": "A learned potential's quench, last relaxed in r²SCAN+rVV10 by our DFT code.", "cubic_cell_side_angstrom": 10.753, "positions_angstrom": {"Ga": [[0.7, 7.59, 9.6], [5.49, 4.05, 5.54], [4.91, 6.7, 7.7], [8.94, 10.13, 5.98], [7.11, 6.38, 5.18], [8.42, 4.0, 4.73], [8.1, 4.3, 7.67], [3.6, 7.17, 4.73], [0.53, 8.85, 4.73], [1.3, 5.31, 1.19]], "In": [[4.24, 1.7, 1.4], [3.64, 1.52, 4.56], [9.48, 7.2, 7.3], [3.39, 4.81, 9.63], [0.16, 5.84, 4.35], [9.14, 1.74, 8.96], [7.36, 9.4, 8.73], [9.23, 3.81, 1.51], [5.87, 9.73, 4.08], [9.93, 9.94, 0.23], [3.11, 2.18, 8.13], [8.63, 6.91, 10.63], [6.36, 4.33, 10.43], [0.89, 2.08, 0.18], [0.95, 10.38, 7.89], [4.44, 9.81, 7.42], [0.04, 2.22, 6.0], [8.74, 0.81, 3.26]], "O": [[1.76, 7.19, 5.19], [8.23, 0.09, 10.04], [4.47, 8.19, 3.56], [5.56, 0.76, 0.16], [7.47, 0.13, 5.06], [9.99, 10.27, 4.43], [0.47, 6.3, 8.0], [5.47, 8.34, 8.49], [0.25, 5.99, 10.58], [1.59, 9.28, 3.22], [4.4, 0.21, 2.94], [9.62, 0.64, 7.17], [7.18, 3.32, 6.35], [9.3, 2.4, 4.63], [5.59, 2.44, 4.49], [1.78, 3.43, 9.36], [1.5, 1.42, 4.28], [5.23, 5.94, 9.59], [7.9, 2.36, 2.13], [1.98, 8.56, 8.61], [7.08, 7.93, 4.35], [2.36, 0.82, 0.92], [3.94, 8.81, 0.58], [8.12, 8.73, 6.92], [0.19, 0.56, 9.6], [1.28, 6.34, 2.65], [7.37, 3.08, 9.07], [1.62, 1.37, 6.97], [9.69, 8.3, 9.33], [0.69, 3.63, 1.72], [9.41, 4.81, 3.34], [3.28, 2.94, 2.9], [0.16, 8.98, 6.56], [10.31, 0.72, 1.68], [9.91, 3.16, 10.36], [8.7, 5.57, 5.94], [7.86, 5.24, 0.78], [9.48, 8.17, 1.45], [3.96, 5.33, 4.49], [3.25, 5.67, 7.7], [5.32, 3.69, 1.39], [7.44, 9.99, 2.54], [4.57, 3.04, 9.42], [6.25, 0.33, 7.86], [3.92, 3.11, 6.35], [9.81, 3.42, 7.62], [5.95, 5.74, 6.51], [1.06, 4.12, 5.19], [4.01, 7.88, 6.43], [6.76, 4.8, 4.17], [7.06, 8.4, 10.63], [3.2, 0.15, 8.7], [1.06, 8.86, 0.27], [4.65, 0.02, 5.64], [9.94, 7.63, 4.36], [3.08, 5.3, 0.84], [8.34, 5.87, 8.65]], "Zn": [[3.45, 9.26, 2.35], [0.07, 4.54, 8.96], [8.52, 8.32, 3.12], [6.49, 1.39, 6.11], [2.73, 4.64, 6.02], [0.66, 8.02, 1.98], [3.96, 4.73, 2.54], [2.02, 7.28, 7.13], [5.97, 1.61, 9.27], [1.18, 0.36, 2.69], [1.42, 3.17, 3.45], [2.72, 9.9, 10.38], [5.2, 7.77, 10.46], [6.39, 3.18, 2.9], [6.79, 10.25, 0.79]]}}, "density": {"method": "The volume that VASP's r²SCAN+rVV10 gave after the learned potential's quench.", "known_error": "It was 4% from the measured density (root mean square) in 45 oxide glasses and dense films.", "g_per_cm3": 6.22}, "thermal_conductivity": {"method": "Calculated by the harmonic theory of Allen and Feldman, in r²SCAN+rVV10 without spin, by our plane-wave PAW DFT code. That relaxed the cell's atoms again at its volume, to 0.003 eV/Å, and found its force constants by perturbation theory, at 500 eV and Γ. They were interpolated to 4×4×4 wavevectors, with the long-ranged forces of the Born charges. A mode's diffusivity sums its couplings to the others by the heat flux, and we gave that sum's delta function a Gaussian's standard deviation of 0.99 meV, which is four spacings of the lower half of the modes. The modes have Bose–Einstein statistics, and the structure is frozen at every temperature. Anharmonicity, the long free paths of sound waves, any electrons' heat and a film's interfaces are left out.", "known_error": "It usually reads low, and it failed its check on films. For about 55 bulk oxide glasses at room temperature, it gave a median 0.8 of the measured value, and 0.65 to 1.1 for eight in ten. About a quarter of those were measured as diffusivities, which we multiplied by our own heat capacities. For 19 oxide and nitride films the median was 0.8 too, but that range was 0.5 to 1.6, and it predicted the changes between one laboratory's films no better than assuming none. In–Zn and In–Ga–Zn oxides read 0.45 to 0.75, and no oxide of Hf or Zr could be checked. Other temperatures are nearly unchecked, and the cold values can be much lower still, as Si₃N₄'s was at 100 K.", "at_300_k_w_per_m_k": 0.814, "along_x_y_and_z_at_300_k_w_per_m_k": [0.799, 0.837, 0.805], "by_temperature_w_per_m_k": {"100 K": 0.475, "150 K": 0.613, "200 K": 0.706, "250 K": 0.77, "300 K": 0.814, "400 K": 0.866, "500 K": 0.894, "600 K": 0.91}}, "dielectric_response": {"method": "Perturbation theory in r²SCAN+rVV10 by our DFT code, on a shifted 2×2×2 mesh, with the ions' part from the harmonic modes at Γ. One soft mode can dominate that part in a cell.", "known_error": "These weren't themselves checked against measurements. In 356 oxide cells both constants were a median 2% above those of a method in VASP, whose static constant erred by about 25% against measured oxides. That one was 1.6 to 1.8 times too high for five of nine films with much La or Zr, and only 0.4 to 0.6 of the four highest measured constants, those of Nb₂O₅, SrTa₂O₆, LaLuO₃ and a bismuth borate.", "electronic_dielectric_constant": 4.3, "static_dielectric_constant": 19.6, "mean_born_charges_e": {"Ga": 2.95, "In": 3.24, "O": -2.1, "Zn": 2.15}}, "notes_on_the_results": {"remarks": ["1 of the 6 melts showed Bragg peaks at first, and ended amorphous only when cooled again, faster."]}, "run_times": ["r²SCAN+rVV10 relaxation, perturbation theory with a field and Allen–Feldman sums in our DFT code (100 atoms): 654 s on 16 vCPUs (AMD EPYC)."]}